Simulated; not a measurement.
{"subject": "Diffusion of one Cu adatom at a B step (with a triangular microfacet) of Cu(111)", "series": ["Adatoms at a B step (with a triangular microfacet) of Cu(111), in which the adatom changes", "Cu adatoms at a B step (with a triangular microfacet) of metals' close-packed faces, in which the substrate's metal changes", "Metals' own adatoms at a B step (with a triangular microfacet) of metals' close-packed faces, in which the metal changes"], "substrate": "The cell has Cu₉₆ and one adatom, in 10.07 × 11.81 Å at 90°, and is 24.2 Å high. It was cut from the fcc crystal (a = 3.561 Å in r²SCAN+rVV10), with close-packed rows along x, and its lowest 48 atoms are held. The slab is the vicinal (3 3 2) face, whose straight steps have no kinks and lie only five or six rows apart. The clean slab was relaxed in each semilocal method, also from one random shake, which found nothing lower by over 0.02 eV. No other reconstruction was tried, whatever the real face does.", "method": {"r²SCAN+rVV10": "Plane-wave PAW in the DFT code, with a cutoff of 450 eV (the middle of a smooth one), 3 × 3 k-points centred on Γ, Gaussian smearing of 0.15 eV extrapolated to zero, and a dipole correction. Sites and saddles were run without spin, unless a test of each found a lower magnetic state. Each site and saddle is converged to 0.03 eV/Å on DFT's own forces, and each saddle's DFT curvature along its path is negative or nearly zero, unless a doubt says otherwise. Forces had an SCF tolerance of 1e-6 eV an atom, which is looser than the default. Each energy had the default, and the program's search for lower electronic states.", "PBEsol": "Converged in the same way at its own lattice constant (+0.1%), with a cutoff of 420 eV. Its points began at r²SCAN+rVV10's, and it had no search of its own for other sites or paths.", "RPBE": "Converged in the same way at its own lattice constant (+3.2%), with a cutoff of 420 eV. Its points began at r²SCAN+rVV10's, and it had no search of its own for other sites or paths.", "search": "The learned potential PET-MAD-S v1.6.0 and then PET-OMAD-S v1.0.0, corrected to this case's 24 r²SCAN+rVV10 points, proposed the structures. From 17 unlike places it found 6 sites and traced 5 paths between sites, and 3 exchanges with one surface atom, of which DFT followed the lowest if it came within about 0.6 eV of the hops. Every energy here is DFT's, but which sites a saddle joins, and the stability of each point in other directions, rest on that corrected potential.", "left_out": "The energies have no zero-point or thermal part, and no spin–orbit coupling. The cell is neutral, and the surface has no defects but those named."}, "known_errors": ["Against 5 measured barriers along steps, r²SCAN+rVV10's median error is 35% (0.27 eV), and against 10 measured Ehrlich–Schwoebel barriers it is 0.15 eV (120% of their mean size), with 0.68 eV the worst. PBEsol's are 39% and 136%, and RPBE's 30% and 98%. Always guessing the median measured value would err by 18% and 0.05 eV (44%), so both miss our marks. It was noticed afterwards that one measured descent probably counts from a trap at the step's brink. Counted so, r²SCAN+rVV10's median error falls to 0.10 eV (85%), which still misses. Real steps have kinks, at which descent can be easier. On flat faces, mostly of metals, r²SCAN+rVV10's barriers have a median error of 26% against 87 measurements, which misses our mark of 20%.", "Against 26 measured adsorption energies of metal atoms, nearly all on metals, r²SCAN+rVV10's median error is 26% (0.53 eV; always guessing the measured median gives 15%), and it binds too strongly in 21. That misses our mark of 10%.", "A harder search from other starts, begun on another potential, was made for 7 random cases of this sort (1 slower one had not ended, and may do worse). It changed none of 27 barriers by over 0.03 eV, and 1 more had a value in only one of the searches. Rearranged structures are only met by chance, and it met one over 0.1 eV below the usual search's lowest in none of those cases.", "In 4 random cases at steps, one more layer with a finer k-mesh and more vacuum changed barriers by a mean of 0.02 eV (4% of their mean size) and at most 0.05 eV, and adsorption energies by a mean of 0.01 eV (1% or less of their mean size) and at most 0.01 eV. It changed one case's Ehrlich–Schwoebel barriers by more, from +0.09 to -0.06 eV by a hop, and from -0.07 to -0.16 by exchange. Wider terraces weren't tried. "], "meanings": "An adsorption energy is from the clean slab and the free atom, and is negative where the atom binds. The terrace's hop runs along the step, between the first and second rows behind the edge's own. A barrier for descending counts from the lowest site at the brink, or from the terrace's if the brink has none. An Ehrlich–Schwoebel barrier is the descent's saddle less that of the terrace's hop. In an exchange the adatom takes the place of an atom of the edge, and pushes it out to the step's foot. Exchange on the terrace and along the foot isn't covered, though on some (100) faces it is the terrace's easier move.", "energies_eV": {"barrier for hopping on the terrace": {"r²SCAN+rVV10": 0.055, "PBEsol": 0.058, "RPBE": 0.053}, "barrier for hopping along the step's foot": {"r²SCAN+rVV10": 0.347, "PBEsol": 0.352, "RPBE": 0.293}, "barrier for descending by a hop": {"r²SCAN+rVV10": 0.55, "PBEsol": 0.54, "RPBE": 0.401}, "Ehrlich–Schwoebel barrier, by a hop": {"r²SCAN+rVV10": 0.499, "PBEsol": 0.477, "RPBE": 0.333}, "barrier for descending by exchange": {"r²SCAN+rVV10": 0.215, "PBEsol": 0.218, "RPBE": 0.22}, "Ehrlich–Schwoebel barrier, by exchange": {"r²SCAN+rVV10": 0.165, "PBEsol": 0.154, "RPBE": 0.151}, "energy at the step's foot, from the terrace": {"r²SCAN+rVV10": -0.701, "PBEsol": -0.697, "RPBE": -0.507}, "adsorption energy at the step's foot": {"r²SCAN+rVV10": -3.869, "PBEsol": -3.803, "RPBE": -2.826}}, "agreement_between_methods": ["The barrier for hopping along the step's foot spans 0.059 eV among these 3 methods, or 18% of their mean size.", "The adsorption energy at the step's foot spans 1.043 eV among these 3 methods, or 30% of their mean size.", "Of descent by a hop and descent by exchange, descent by exchange is lower in r²SCAN+rVV10, PBEsol and RPBE.", "They agree on the sign of each energy that more than one of them gives."], "rates_per_second": {"about": "At 25, 100, 250 and 400 °C, for crossing one copy of that saddle from the site that its barrier counts from, by transition-state theory with no tunnelling or recrossing. Every method takes r²SCAN+rVV10's prefactors, which treat the adatom alone, on a held slab, as a quantum harmonic oscillator. The prefactors haven't been checked against measurements, and an error of 0.1 eV in a barrier changes a rate 49-fold at 25 °C and 5.6-fold at 400 °C.", "hopping on the terrace": {"prefactor": "2.0e12, 2.0e12, 2.0e12, 2.0e12 (from vibrations of 2.6, 2.7 and 5.7 THz at the site, and 3.6 and 5.8 THz across the saddle)", "note": "The barrier is under 3 kT from 25 °C in r²SCAN+rVV10, PBEsol and RPBE. The motion is then no longer by separate hops, and the rate is only a scale.", "r²SCAN+rVV10": "2.3e11, 3.6e11, 5.8e11, 7.6e11", "PBEsol": "2.1e11, 3.2e11, 5.4e11, 7.2e11", "RPBE": "2.5e11, 3.8e11, 6.1e11, 7.9e11", "fastest_over_slowest": "1.2, 1.2, 1.1, 1.1"}, "hopping along the step's foot": {"prefactor": "2.3e12, 2.3e12, 2.3e12, 2.3e12 (from vibrations of 2.8, 4.3 and 5.2 THz at the site, and 4.9 and 5.6 THz across the saddle)", "r²SCAN+rVV10": "3.2e6, 4.8e7, 1.1e9, 5.9e9", "PBEsol": "2.6e6, 4.1e7, 9.5e8, 5.4e9", "RPBE": "2.6e7, 2.6e8, 3.5e9, 1.5e10", "fastest_over_slowest": "9.9, 6.3, 3.7, 2.8"}, "descending by a hop": {"prefactor": "2.1e12, 2.1e12, 2.1e12, 2.1e12 (from vibrations of 2.6, 2.7 and 5.8 THz at the site, and 3.4 and 5.6 THz across the saddle)", "r²SCAN+rVV10": "1.1e3, 8.0e4, 1.1e7, 1.6e8", "PBEsol": "1.6e3, 1.1e5, 1.3e7, 1.9e8", "RPBE": "3.6e5, 8.2e6, 2.9e8, 2.1e9", "fastest_over_slowest": "3.3e2, 1.0e2, 27, 13"}, "descending by exchange": {"prefactor": "2.0e12, 2.0e12, 2.0e12, 2.0e12 (assumed to be that for hopping on the terrace, so these rates may be tenfold off or more)", "r²SCAN+rVV10": "4.6e8, 2.5e9, 1.7e10, 4.8e10", "PBEsol": "4.1e8, 2.2e9, 1.6e10, 4.6e10", "RPBE": "3.8e8, 2.1e9, 1.5e10, 4.4e10", "fastest_over_slowest": "1.2, 1.2, 1.1, 1.1"}}, "sites_and_saddles_in_r²SCAN+rVV10": {"terrace site": {"nearest_neighbours_A": "3 Cu at 2.35", "distance_beyond_the_edge's_row_A": -2.83, "height_over_the_edge's_row_A": 1.89, "most_displaced_atom_of_the_slab": "Cu, by 0.03 Å", "adatom's_Bader_charge_e": 0.04, "adatom's_Hirshfeld_moment_muB": 0.0, "change_in_the_work_function_eV": -0.28, "atoms_around_the_adatom_A": "Cu 0.00 0.00 0.00; Cu -1.29 1.02 -1.68; Cu 1.29 1.02 -1.68; Cu 0.00 -1.14 -2.05; Cu 0.00 3.10 -1.35; Cu -2.51 -1.12 -2.02; Cu 2.51 -1.12 -2.02; Cu -1.26 -0.04 -3.93; Cu 1.26 -0.04 -3.93; Cu 0.00 2.13 -3.57"}, "saddle on the terrace": {"energy_over_the_terrace_site_eV": 0.055, "nearest_neighbours_A": "2 Cu at 2.29, 1 Cu at 2.70, 1 Cu at 2.74", "distance_beyond_the_edge's_row_A": -3.22, "height_over_the_edge's_row_A": 1.88, "most_displaced_atom_of_the_slab": "Cu, by 0.12 Å", "adatom's_Bader_charge_e": 0.04, "adatom's_Hirshfeld_moment_muB": 0.0, "change_in_the_work_function_eV": -0.27, "adatom's_rough_share_of_the_motion_along_the_path": 0.99, "atoms_around_the_adatom_A": "Cu 0.00 0.00 0.00; Cu 0.69 -0.79 -2.03; Cu -0.65 1.46 -1.64; Cu -1.81 -0.73 -1.87; Cu 1.86 1.34 -1.50; Cu -0.59 -2.89 -2.32; Cu -3.14 1.39 -1.58; Cu 0.65 3.51 -1.28; Cu 3.19 -0.75 -1.96; Cu -0.59 0.34 -3.86; Cu 1.94 -2.90 -2.34"}, "site at the brink": {"energy_over_the_terrace_site_eV": 0.004, "nearest_neighbours_A": "3 Cu at 2.35", "distance_beyond_the_edge's_row_A": -1.36, "height_over_the_edge's_row_A": 1.88, "most_displaced_atom_of_the_slab": "Cu, by 0.04 Å", "adatom's_Bader_charge_e": 0.02, "adatom's_Hirshfeld_moment_muB": 0.0, "change_in_the_work_function_eV": -0.27, "atoms_around_the_adatom_A": "Cu 0.00 0.00 0.00; Cu 0.00 1.70 -1.62; Cu -1.28 -0.46 -1.92; Cu 1.28 -0.46 -1.92; Cu -2.50 1.65 -1.59; Cu 2.51 1.65 -1.59; Cu 0.00 -2.58 -2.27; Cu 0.00 0.68 -3.83"}, "saddle of the descent by a hop": {"energy_over_the_terrace_site_eV": 0.554, "nearest_neighbours_A": "2 Cu at 2.30", "distance_beyond_the_edge's_row_A": 1.03, "height_over_the_edge's_row_A": 1.61, "most_displaced_atom_of_the_slab": "Cu, by 0.02 Å", "adatom's_Bader_charge_e": 0.01, "adatom's_Hirshfeld_moment_muB": 0.0, "change_in_the_work_function_eV": -0.21, "adatom's_rough_share_of_the_motion_along_the_path": 0.98, "atoms_around_the_adatom_A": "Cu 0.00 0.00 0.00; Cu 1.28 -0.73 -1.76; Cu -1.28 -0.73 -1.76; Cu 0.00 -2.84 -2.05; Cu 0.00 0.46 -3.51; Cu 3.78 -0.73 -1.77; Cu -3.78 -0.73 -1.77; Cu 1.26 2.58 -3.16; Cu -1.26 2.58 -3.16"}, "saddle of the descent by exchange": {"energy_over_the_terrace_site_eV": 0.22, "nearest_neighbours_A": "1 Cu at 2.28, 1 Cu at 2.36, 1 Cu at 2.37", "distance_beyond_the_edge's_row_A": -0.81, "height_over_the_edge's_row_A": 1.54, "most_displaced_atom_of_the_slab": "Cu, by 0.78 Å", "adatom's_Bader_charge_e": -0.02, "adatom's_Hirshfeld_moment_muB": 0.0, "change_in_the_work_function_eV": -0.14, "adatom's_rough_share_of_the_motion_along_the_path": 0.26, "atoms_around_the_adatom_A": "Cu 0.00 0.00 0.00; Cu -0.02 1.85 -1.34; Cu 1.25 -1.09 -1.68; Cu -1.28 -1.08 -1.67; Cu 2.37 1.05 -1.34; Cu -2.41 1.05 -1.34; Cu -0.02 0.13 -3.50; Cu -0.02 -3.20 -2.05; Cu 1.29 2.27 -3.22; Cu -1.33 2.27 -3.23"}, "site at the step's foot": {"energy_over_the_terrace_site_eV": -0.701, "nearest_neighbours_A": "1 Cu at 2.35, 2 Cu at 2.44, 2 Cu at 2.47", "distance_beyond_the_edge's_row_A": 2.16, "height_over_the_edge's_row_A": -0.05, "most_displaced_atom_of_the_slab": "Cu, by 0.08 Å", "adatom's_Bader_charge_e": 0.01, "adatom's_Hirshfeld_moment_muB": 0.0, "change_in_the_work_function_eV": -0.03, "atoms_around_the_adatom_A": "Cu 0.00 0.00 0.00; Cu 0.00 -0.97 -2.14; Cu -1.27 1.19 -1.70; Cu 1.27 1.19 -1.70; Cu 1.25 -2.11 -0.29; Cu -1.25 -2.11 -0.29; Cu 2.52 -0.94 -2.07; Cu -2.52 -0.94 -2.07; Cu 0.00 3.30 -1.34; Cu 1.26 0.08 -4.00; Cu -1.26 0.08 -4.00"}, "saddle along the step's foot": {"energy_over_the_terrace_site_eV": -0.354, "nearest_neighbours_A": "1 Cu at 2.28, 1 Cu at 2.30, 2 Cu at 2.54", "distance_beyond_the_edge's_row_A": 2.13, "height_over_the_edge's_row_A": -0.04, "most_displaced_atom_of_the_slab": "Cu, by 0.19 Å", "adatom's_Bader_charge_e": 0.05, "adatom's_Hirshfeld_moment_muB": 0.0, "change_in_the_work_function_eV": -0.06, "adatom's_rough_share_of_the_motion_along_the_path": 0.91, "atoms_around_the_adatom_A": "Cu 0.00 0.00 0.00; Cu 0.00 1.32 -1.86; Cu 0.00 -2.28 -0.28; Cu -1.24 -0.90 -2.02; Cu 1.24 -0.90 -2.02; Cu 2.50 1.21 -1.69; Cu -2.50 1.21 -1.69; Cu 2.49 -2.10 -0.29; Cu -2.49 -2.10 -0.29; Cu -1.27 3.35 -1.37; Cu 1.27 3.35 -1.37; Cu 0.00 0.10 -4.02; Cu 0.00 -3.12 -2.53"}}, "clean_surface": {"work_function_eV": {"r²SCAN+rVV10": 4.74, "PBEsol": 4.77, "RPBE": 4.43}}, "free_atom": {"moment_muB": {"r²SCAN+rVV10": 1.0, "PBEsol": 1.0, "RPBE": 1.0}}, "run_times": ["r²SCAN+rVV10 relaxation of a bulk metal in the DFT code (1 atoms): 8 s on 8 vCPUs (AMD EPYC).", "r²SCAN+rVV10 relaxation of a clean slab (96 atoms): 491 s on 16 vCPUs (AMD EPYC).", "search for sites and paths on the learned potential PET-MAD-S v1.6.0 (97 atoms): 308 s on 8 vCPUs (AMD EPYC).", "r²SCAN+rVV10 single points that steer the search in the DFT code, 3 runs (97 atoms): 151 to 160 s each on 16 vCPUs (AMD EPYC).", "search for sites and paths on the learned potential PET-OMAD-S v1.0.0, corrected to the DFT points so far, 6 runs (97 atoms): 93 to 278 s each on 8 vCPUs (AMD EPYC, Intel Xeon).", "r²SCAN+rVV10 points that settle a minimum, and its search for lower states, in the DFT code, 4 runs (97 atoms): 473 to 973 s each on 16 vCPUs (AMD EPYC).", "r²SCAN+rVV10 points that settle a saddle, and its search for lower states, in the DFT code, 4 runs (97 atoms): 504 to 576 s each on 16 vCPUs (AMD EPYC).", "r²SCAN+rVV10 single point of a clean slab, with the search for lower states, in the DFT code (96 atoms): 538 s on 16 vCPUs (AMD EPYC).", "r²SCAN+rVV10 states of a free atom in the DFT code (1 atoms): 31 s on 8 vCPUs (AMD EPYC).", "r²SCAN+rVV10 single points for the adatom's vibrations in the DFT code, 6 runs (97 atoms): 231 to 272 s each on 16 vCPUs (AMD EPYC).", "PBEsol relaxation of a bulk metal in the DFT code (1 atoms): 7 s on 8 vCPUs (AMD EPYC).", "PBEsol relaxation of a clean slab, 2 runs (96 atoms): 31 to 380 s each on 16 vCPUs (AMD EPYC).", "PBEsol single point of a clean slab, with the search for lower states, in the DFT code (96 atoms): 314 s on 16 vCPUs (AMD EPYC).", "PBEsol states of a free atom in the DFT code (1 atoms): 11 s on 8 vCPUs (AMD EPYC).", "PBEsol points that settle a minimum, and its search for lower states, in the DFT code, 3 runs (97 atoms): 300 to 350 s each on 16 vCPUs (AMD EPYC).", "PBEsol points that settle a saddle, and its search for lower states, in the DFT code, 4 runs (97 atoms): 329 to 395 s each on 16 vCPUs (AMD EPYC).", "RPBE relaxation of a bulk metal in the DFT code (1 atoms): 6 s on 8 vCPUs (AMD EPYC).", "RPBE relaxation of a clean slab, 2 runs (96 atoms): 41 to 372 s each on 16 vCPUs (AMD EPYC).", "RPBE single point of a clean slab, with the search for lower states, in the DFT code (96 atoms): 398 s on 16 vCPUs (AMD EPYC).", "RPBE states of a free atom in the DFT code (1 atoms): 11 s on 8 vCPUs (AMD EPYC).", "RPBE points that settle a minimum, and its search for lower states, in the DFT code, 3 runs (97 atoms): 293 to 380 s each on 16 vCPUs (AMD EPYC).", "RPBE points that settle a saddle, and its search for lower states, in the DFT code, 4 runs (97 atoms): 316 to 535 s each on 16 vCPUs (AMD EPYC)."]}